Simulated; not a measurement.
{"material": "amorphous Zr₀.₉La₀.₁O₁.₄₂N₀.₃₅ on monolayer WS₂", "family": "amorphous insulators on monolayer channels", "design": {"channel": "WS2", "host": "Zr", "guest": "La", "share": 0.1, "nitrogen": 0.2}, "what": "one cell of amorphous Zr₀.₉La₀.₁O₁.₄₂N₀.₃₅", "formula": "La4Zr35N14O55", "method": "Quenched from the melt with the learned potential PET-MAD, which also gave the vibrations, and relaxed with its cell in r²SCAN (our DFT code). The gap with vibrations is from one snapshot, so its difference from the gap at rest is noisy. A gap is at Γ. It passes over one filled level for every 20 anions, and up to as many empty ones that are spread over fewer than ten atoms. The optical permittivity is from r²SCAN in VASP.", "check_against_measurements": {"summary": "This method failed its check, against 20 barriers for holes by photoemission on MoS₂ and WS₂ of one or more layers. A change of insulator was 1.31 eV off (root mean square), where 0.5 was allowed and predicting no change gives 1.28. The values were 1.0 eV off, and the worst, one each of TiO₂ and ZnO, 2.5 eV. Three changes of channel on silica were 0.95 eV off, against 0.57. Six conduction edges by internal photoemission were from 0.4 eV too low to 1.4 eV too high. These figures are from before hydrogen was tethered to the anions in the melt. The channel's gap, which the barrier for electrons subtracts, is unchecked, as are the density, the permittivity and the bonds.", "properties": {}}, "caveats": ["By our own rule, a cell is partly crystallised if its cations' strongest Bragg peak is over half a perfect crystal's. Glassy ones have 0.15 to 0.4 of it, and some lie between.", "The hybrid's gaps of these glasses can miss those of real films by about 2 eV either way. Silica's is 9.9 eV against a measured 8.9 (Afanas'ev and Stesmans, 2000)."], "quench_ps": 13.8, "partly_crystallised": false, "density_g_cm3": 5.335, "optical_permittivity_zz": 5.028, "gap_ev": {"r2scan": 3.004, "hse06": 3.838, "dielectric_dependent_pbe0": 4.178, "dielectric_dependent_pbe0_with_vibrations": 4.09}, "cations": {"La": {"anions_around": 6.0, "median_bond_angstrom": 2.443}, "Zr": {"anions_around": 6.114, "median_bond_angstrom": 2.137}}, "largest_force_left_ev_angstrom": 0.041, "structure_from_learned_potential": {"lattice_angstrom": [[11.457, 0.0, 0.0], [0.0, 11.457, 0.0], [0.0, 0.0, 11.457]], "sites_fractional": [["O", 0.0916, 0.0436, 0.6591], ["Zr", 0.5199, 0.6168, 0.561], ["O", 0.6028, 0.205, 0.0482], ["O", 0.6527, 0.0476, 0.881], ["Zr", 0.7882, 0.6602, 0.7373], ["Zr", 0.4317, 0.284, 0.0113], ["O", 0.1188, 0.558, 0.1192], ["O", 0.0346, 0.3244, 0.2347], ["Zr", 0.3955, 0.8796, 0.5865], ["O", 0.5441, 0.8915, 0.6934], ["O", 0.2041, 0.7055, 0.9652], ["Zr", 0.2047, 0.9939, 0.1928], ["Zr", 0.4166, 0.4368, 0.2933], ["O", 0.8533, 0.2109, 0.0238], ["O", 0.4675, 0.762, 0.4594], ["O", 0.8642, 0.8256, 0.0723], ["Zr", 0.2151, 0.0408, 0.4973], ["Zr", 0.7486, 0.9489, 0.7585], ["N", 0.4375, 0.2977, 0.1907], ["N", 0.8357, 0.8004, 0.6484], ["O", 0.0995, 0.4226, 0.5018], ["O", 0.0401, 0.6128, 0.316], ["O", 0.4373, 0.4771, 0.6768], ["O", 0.3489, 0.2928, 0.42], ["O", 0.2114, 0.95, 0.009], ["Zr", 0.1668, 0.2972, 0.3605], ["Zr", 0.9778, 0.1428, 0.7523], ["O", 0.4059, 0.1265, 0.9412], ["N", 0.716, 0.7942, 0.8573], ["O", 0.2217, 0.7295, 0.3775], ["N", 0.3749, 0.9778, 0.4123], ["O", 0.5707, 0.5289, 0.248], ["O", 0.2487, 0.4965, 0.3385], ["Zr", 0.7639, 0.886, 0.2064], ["Zr", 0.512, 0.6346, 0.1127], ["Zr", 0.5381, 0.0277, 0.0248], ["O", 0.0352, 0.7186, 0.5186], ["N", 0.3796, 0.7612, 0.1717], ["O", 0.5843, 0.2616, 0.6122], ["O", 0.665, 0.0103, 0.1407], ["Zr", 0.6705, 0.1445, 0.5134], ["O", 0.4033, 0.6562, 0.8871], ["Zr", 0.9402, 0.452, 0.8403], ["O", 0.4887, 0.4702, 0.4614], ["O", 0.0132, 0.4054, 0.0039], ["N", 0.5884, 0.1537, 0.3609], ["O", 0.3188, 0.8606, 0.8112], ["O", 0.6851, 0.6592, 0.4676], ["Zr", 0.2501, 0.6862, 0.7785], ["La", 0.2655, 0.0657, 0.8106], ["O", 0.2909, 0.2857, 0.6782], ["Zr", 0.7582, 0.6865, 0.0091], ["Zr", 0.7292, 0.6095, 0.299], ["Zr", 0.9728, 0.4939, 0.2032], ["N", 0.0922, 0.1845, 0.4655], ["O", 0.6462, 0.8931, 0.3552], ["Zr", 0.1651, 0.4009, 0.6788], ["Zr", 0.0341, 0.2259, 0.0505], ["O", 0.2147, 0.5749, 0.6326], ["Zr", 0.1535, 0.5964, 0.471], ["N", 0.6078, 0.5912, 0.9693], ["O", 0.8419, 0.4744, 0.3417], ["Zr", 0.206, 0.4629, 0.9986], ["Zr", 0.7157, 0.2248, 0.9002], ["O", 0.8866, 0.6217, 0.8926], ["N", 0.6563, 0.7327, 0.1693], ["O", 0.5628, 0.3284, 0.8754], ["Zr", 0.422, 0.1451, 0.2958], ["Zr", 0.0171, 0.8657, 0.6411], ["O", 0.3968, 0.7111, 0.6627], ["O", 0.0677, 0.082, 0.1382], ["La", 0.8964, 0.3816, 0.5285], ["O", 0.7115, 0.9858, 0.5796], ["O", 0.9297, 0.9553, 0.7929], ["O", 0.8021, 0.1475, 0.7516], ["Zr", 0.7689, 0.8397, 0.4869], ["Zr", 0.4355, 0.3339, 0.5775], ["Zr", 0.0314, 0.8041, 0.3589], ["La", 0.7297, 0.1949, 0.2178], ["Zr", 0.9525, 0.083, 0.3989], ["Zr", 0.4709, 0.8695, 0.3082], ["O", 0.2083, 0.8758, 0.5726], ["O", 0.7914, 0.3776, 0.8544], ["N", 0.8253, 0.2018, 0.4506], ["O", 0.0908, 0.767, 0.7708], ["Zr", 0.5373, 0.7662, 0.8141], ["O", 0.2367, 0.1506, 0.2833], ["N", 0.409, 0.0091, 0.169], ["Zr", 0.5192, 0.4951, 0.8399], ["N", 0.6132, 0.6181, 0.7164], ["N", 0.0118, 0.3207, 0.7188], ["O", 0.86, 0.0338, 0.2574], ["O", 0.3726, 0.4318, 0.9295], ["La", 0.0335, 0.835, 0.9641], ["O", 0.5044, 0.8606, 0.9701], ["O", 0.8492, 0.7649, 0.3271], ["O", 0.1515, 0.5011, 0.8319], ["O", 0.1188, 0.8139, 0.1853], ["Zr", 0.2299, 0.6604, 0.2155], ["O", 0.2192, 0.2944, 0.0342], ["O", 0.8327, 0.5702, 0.1371], ["Zr", 0.3319, 0.8242, 0.0003], ["O", 0.1167, 0.9667, 0.3536], ["O", 0.891, 0.5252, 0.677], ["O", 0.3528, 0.5314, 0.1423], ["O", 0.0735, 0.1443, 0.8959], ["O", 0.3445, 0.0535, 0.6276], ["N", 0.9343, 0.9244, 0.4768]]}, "structure_after_r2scan": {"lattice_angstrom": [[11.299, -0.042, -0.208], [-0.042, 11.592, -0.279], [-0.208, -0.279, 11.475]], "sites_fractional": [["O", 0.0854, 0.0521, 0.6535], ["Zr", 0.5189, 0.619, 0.5583], ["O", 0.6049, 0.2034, 0.0494], ["O", 0.6596, 0.0438, 0.8895], ["Zr", 0.7893, 0.6651, 0.7382], ["Zr", 0.4319, 0.2813, 0.005], ["O", 0.1184, 0.5628, 0.115], ["O", 0.0385, 0.3244, 0.2277], ["Zr", 0.3976, 0.8819, 0.5913], ["O", 0.5483, 0.8914, 0.7049], ["O", 0.2166, 0.7081, 0.9723], ["Zr", 0.1865, 0.9966, 0.1943], ["Zr", 0.4207, 0.4361, 0.2855], ["O", 0.8507, 0.2197, 0.0355], ["O", 0.4722, 0.7683, 0.4632], ["O", 0.8622, 0.827, 0.0801], ["Zr", 0.2211, 0.049, 0.5124], ["Zr", 0.7458, 0.9463, 0.7576], ["N", 0.4406, 0.2913, 0.185], ["N", 0.8326, 0.8, 0.649], ["O", 0.0995, 0.4274, 0.493], ["O", 0.0391, 0.6096, 0.3148], ["O", 0.4357, 0.4794, 0.6657], ["O", 0.351, 0.2982, 0.4022], ["O", 0.1998, 0.9471, 0.0085], ["Zr", 0.1647, 0.2952, 0.3603], ["Zr", 0.9685, 0.1534, 0.7414], ["O", 0.4021, 0.1182, 0.9427], ["N", 0.7186, 0.7937, 0.8603], ["O", 0.2181, 0.7367, 0.3826], ["N", 0.3747, 0.9853, 0.4245], ["O", 0.5732, 0.5263, 0.2385], ["O", 0.2618, 0.513, 0.3407], ["Zr", 0.7609, 0.8866, 0.2099], ["Zr", 0.5125, 0.6287, 0.1069], ["Zr", 0.5459, 0.0288, 0.0177], ["O", 0.0352, 0.7199, 0.5196], ["N", 0.3869, 0.7518, 0.1811], ["O", 0.5878, 0.2646, 0.6162], ["O", 0.6579, 0.0111, 0.1505], ["Zr", 0.668, 0.1413, 0.521], ["O", 0.4096, 0.6404, 0.8768], ["Zr", 0.9451, 0.4544, 0.8364], ["O", 0.5019, 0.4689, 0.4538], ["O", 0.0149, 0.4052, 0.002], ["N", 0.5846, 0.1596, 0.3662], ["O", 0.3347, 0.8527, 0.8313], ["O", 0.6865, 0.6571, 0.461], ["Zr", 0.2531, 0.6867, 0.7857], ["La", 0.2464, 0.0431, 0.8227], ["O", 0.2893, 0.2887, 0.6395], ["Zr", 0.7587, 0.6852, 0.0091], ["Zr", 0.7344, 0.607, 0.2919], ["Zr", 0.9751, 0.4903, 0.1925], ["N", 0.0981, 0.1854, 0.4616], ["O", 0.6449, 0.8948, 0.3542], ["Zr", 0.1673, 0.4038, 0.6696], ["Zr", 0.034, 0.227, 0.0501], ["O", 0.2087, 0.5778, 0.6364], ["Zr", 0.1553, 0.6003, 0.4703], ["N", 0.6118, 0.5836, 0.966], ["O", 0.8373, 0.4628, 0.3248], ["Zr", 0.2096, 0.4607, 0.9978], ["Zr", 0.7175, 0.2275, 0.9043], ["O", 0.8959, 0.627, 0.8945], ["N", 0.6582, 0.7283, 0.1659], ["O", 0.564, 0.3255, 0.8783], ["Zr", 0.4185, 0.1472, 0.2871], ["Zr", 0.0164, 0.87, 0.6447], ["O", 0.3943, 0.7155, 0.6608], ["O", 0.0521, 0.0779, 0.1251], ["La", 0.8889, 0.392, 0.5198], ["O", 0.7057, 0.9808, 0.5791], ["O", 0.9301, 0.9644, 0.7849], ["O", 0.7907, 0.1448, 0.7524], ["Zr", 0.7645, 0.8335, 0.4861], ["Zr", 0.4424, 0.3371, 0.5624], ["Zr", 0.035, 0.8037, 0.3632], ["La", 0.7317, 0.1968, 0.2271], ["Zr", 0.9515, 0.0781, 0.4145], ["Zr", 0.466, 0.8726, 0.3149], ["O", 0.207, 0.8834, 0.5812], ["O", 0.8005, 0.3712, 0.857], ["N", 0.8264, 0.1997, 0.4689], ["O", 0.0974, 0.7783, 0.7759], ["Zr", 0.533, 0.7654, 0.8179], ["O", 0.2316, 0.1541, 0.2687], ["N", 0.3935, 0.9936, 0.1709], ["Zr", 0.5189, 0.4904, 0.8339], ["N", 0.6132, 0.619, 0.7132], ["N", 0.0111, 0.3259, 0.7071], ["O", 0.8597, 0.0363, 0.2667], ["O", 0.3717, 0.4233, 0.9191], ["La", 0.0318, 0.8154, 0.9716], ["O", 0.5114, 0.8546, 0.984], ["O", 0.8475, 0.7639, 0.3264], ["O", 0.1499, 0.5013, 0.8319], ["O", 0.1212, 0.8122, 0.1872], ["Zr", 0.2329, 0.66, 0.2193], ["O", 0.2228, 0.2954, 0.0311], ["O", 0.8365, 0.5735, 0.1326], ["Zr", 0.3373, 0.8374, 0.0248], ["O", 0.1134, 0.9702, 0.3585], ["O", 0.8822, 0.5231, 0.6783], ["O", 0.3502, 0.5239, 0.1353], ["O", 0.0659, 0.1567, 0.8872], ["O", 0.3462, 0.0499, 0.6501], ["N", 0.9331, 0.9192, 0.4813]]}, "run_times": ["r²SCAN and HSE06 on the channel in our DFT code, 2 runs (3 to 12 atoms): 22 to 28 s each on 16 vCPUs (AMD EPYC, Intel Xeon).", "melt, quench and vibrations of the glass with PET-MAD, 6 runs (108 atoms): 1,938 to 2,370 s each on 4 vCPUs (AMD EPYC).", "r²SCAN relaxation of the glass in our DFT code, 6 runs (108 atoms): 148 to 864 s each on 16 vCPUs (AMD EPYC, Intel Xeon).", "levels of the glass in our DFT code, once with HSE06 and twice with dielectric-dependent PBE0, 6 runs (108 atoms): 274 to 532 s each on 16 vCPUs (AMD EPYC, Intel Xeon).", "melt and quench of the film with PET-MAD, 16 runs (123 atoms): 1,666 to 1,966 s each on 4 vCPUs (AMD EPYC).", "relaxation of the sheet on the film with PET-MAD and D3, 16 runs (159 atoms): 408 to 501 s each on 4 vCPUs (AMD EPYC).", "r²SCAN+rVV10 relaxation of the stack in our DFT code, 16 runs (159 atoms): 70 to 209 s each on 16 vCPUs (AMD EPYC, Intel Xeon)."]}